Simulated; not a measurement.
{"formula": "ZrMo2O8", "space_group": "Pmn2_1", "property": "band gap under pressure", "method": {"name": "r²SCAN, from cells of slightly less and more volume with the shape and atoms relaxed, at 0 K", "program": "dft", "known_error": "In our tests of r²SCAN on nine mostly stiff crystals without moments, the gap's dE/d ln V was on average 1.0 eV from the measured one and its dE/dP 7 meV per GPa, though a soft crystal's error per GPa can be many times that."}, "notes": ["The remaining notes are on the crystal's structure and ground state.", "A real form can lie above another if it is made at high pressure or temperature. DFT can also misrank two forms, as r²SCAN puts rutile above anatase, and hcp Co above bcc.", "In a wide-gap oxide of Ti, V, Nb, Ta, Mo or W, the gap in r²SCAN is typically 0 to 15% below the measured edge of absorption, by our tests."], "caution": "Some of these results are doubtful; see the notes after them.", "values": {"gap_slope_with_pressure_meV_per_GPa": null, "gap_slope_with_log_volume_eV": null, "least_direct_gap_slope_with_log_volume_eV": null, "hydrostatic_bulk_modulus_GPa": 54.8}, "measured": ["Measured on ZrMo2O8 (ε): bulk modulus 74 GPa.", "Measured on ZrMo2O8 (α, P-31c): bulk modulus 17 GPa."], "structure": {"cell": {"a": 5.908, "b": 7.34, "c": 9.195}, "sites": [["Zr", "2a", 0, 0.2389, 0], ["Mo", "2a", 0, 0.0781, 0.4012], ["Mo", "2a", 0, 0.5459, 0.6759], ["O", "2a", 0, 0.127, 0.2119], ["O", "2a", 0, 0.2757, 0.4992], ["O", "2a", 0, 0.3495, 0.7952], ["O", "2a", 0, 0.724, 0.7926], ["O", "4b", 0.2433, 0.9454, 0.447], ["O", "4b", 0.2455, 0.4197, 0.0725]], "relaxed_in": "r²SCAN", "starting_structure": "a calculated one from the Materials Project"}, "ground_state": {"method": "r²SCAN", "program": "dft", "energy_above_hull_meV_per_atom": 8, "band_gap_eV": 3.62, "magnetic_order": "none"}, "notes_on_the_results": {"notes": ["With 2% less and more volume (steps of 0.02 in ln V), and the shape and atoms relaxed, the pressure changes by +1.26 and −0.94 GPa, which is a bulk modulus of 54.8 GPa. Each 1% of volume changes a by 0.13%, b by 0.63% and c by 0.24%.", "The r²SCAN gap changes by −24 meV when squeezed and by +55 meV when stretched. Those make no single slope. The squeezed side alone gives a dE/d ln V of 1.19 eV and the stretched side 2.74, and neither counts as a result.", "The least direct gap changes by −25 meV when squeezed and by +38 meV when stretched. Those make no single slope. The squeezed side alone gives a dE/d ln V of 1.26 eV and the stretched side 1.88, and neither counts as a result.", "The remaining notes are on the crystal's structure and ground state.", "The crystal lies 8 meV per atom above another structure of this formula, a measured one (COD 1540280) in space group C2/c."]}, "run_times": {"this_property": ["r²SCAN relaxation in a fixed cell, 6 runs (22 atoms, 96 k-points): from 31 s (4 steps) to 3.0 min (9 steps) on 16 vCPUs, summing to 8.3 min.", "r²SCAN single point with band energies, 3 runs (22 atoms, 24 k-points): from 9 s (bands at 29 k-points) to 31 s (bands at 47 k-points) on 16 vCPUs (AMD EPYC), summing to 53 s.", "Together these used 2.4 vCPU-hours."]}}